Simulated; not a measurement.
{"formula": "C16H12F3NO2", "space_group": "P-1", "property": "electric field gradients and quadrupole couplings", "method": {"name": "r²SCAN+rVV10", "program": "dft", "known_error": "In our tests on 74 crystals, 83 quadrupole couplings of various elements lay typically 10% from the measured ones, and within 25% four times in five, though small ones can be far off."}, "notes": ["The gradients are for atoms at rest. Vzz is the tensor's principal value of largest size. A coupling is the size of eQVzz/h, for the isotope's tabulated quadrupole moment Q (Stone, IAEA, INDC(NDS)-0833, 2021). A site's number counts its element's sites in the structure's order.", "Our tests had no ²H, and no ¹⁴N in a molecule. Where water or a CH₃, NH₃ or NH₄ group turns, a measured coupling is an average, and can be far smaller."], "caution": "Some of these results are doubtful; see the notes after them.", "structure": {"cell": {"a": 8.062, "b": 9.347, "c": 10.364, "alpha": 76.48, "beta": 76.58, "gamma": 63.43}, "sites": [["C", "2i", 0.042, 0.2236, 0.4693], ["C", "2i", 0.0486, 0.159, 0.3591], ["C", "2i", 0.207, 0.31, 0.9911], ["C", "2i", 0.2078, 0.1099, 0.2614], ["C", "2i", 0.1992, 0.238, 0.4849], ["C", "2i", 0.1964, 0.3083, 0.6017], ["C", "2i", 0.2316, 0.1389, 0.0177], ["C", "2i", 0.2197, 0.8196, 0.0518], ["C", "2i", 0.2253, 0.0464, 0.1377], ["C", "2i", 0.2612, 0.875, 0.1497], ["C", "2i", 0.269, 0.6562, 0.0578], ["C", "2i", 0.3471, 0.7622, 0.2556], ["C", "2i", 0.3592, 0.5444, 0.1618], ["C", "2i", 0.3965, 0.5981, 0.2614], ["C", "2i", 0.3629, 0.1275, 0.2815], ["C", "2i", 0.3611, 0.1889, 0.3914], ["H", "2i", 0.0859, 0.7367, 0.4602], ["H", "2i", 0.1071, 0.3811, 0.9203], ["H", "2i", 0.1581, 0.3662, 0.0818], ["H", "2i", 0.1481, 0.9046, 0.9708], ["H", "2i", 0.2577, 0.0838, 0.9296], ["H", "2i", 0.2372, 0.6157, 0.9803], ["H", "2i", 0.3394, 0.3182, 0.9431], ["H", "2i", 0.3802, 0.8019, 0.3327], ["H", "2i", 0.3995, 0.4166, 0.1648], ["H", "2i", 0.4661, 0.5125, 0.3432], ["H", "2i", 0.4876, 0.0927, 0.2073], ["H", "2i", 0.4845, 0.201, 0.4026], ["O", "2i", 0.1217, 0.9237, 0.7354], ["O", "2i", 0.2687, 0.7705, 0.581], ["N", "2i", 0.1255, 0.8459, 0.6539], ["F", "2i", 0.0217, 0.3947, 0.6582], ["F", "2i", 0.2834, 0.1922, 0.6991], ["F", "2i", 0.2861, 0.4068, 0.5656]], "relaxed_in": "r²SCAN+rVV10", "starting_structure": "a measured one from the Crystallography Open Database"}, "values": {"sites": {"C1": {"Vzz_1e21_V_per_m2": 3.45, "asymmetry": 0.3}, "C2": {"Vzz_1e21_V_per_m2": -2.76, "asymmetry": 0.87}, "C3": {"Vzz_1e21_V_per_m2": 0.6, "asymmetry": 0.34}, "C4": {"Vzz_1e21_V_per_m2": 3.2, "asymmetry": 0.29}, "C5": {"Vzz_1e21_V_per_m2": -1.83, "asymmetry": 0.88}, "C6": {"Vzz_1e21_V_per_m2": -4.01, "asymmetry": 0.02}, "C7": {"Vzz_1e21_V_per_m2": 2.83, "asymmetry": 0.3}, "C8": {"Vzz_1e21_V_per_m2": 2.81, "asymmetry": 0.14}, "C9": {"Vzz_1e21_V_per_m2": -1.8, "asymmetry": 0.57}, "C10": {"Vzz_1e21_V_per_m2": 2.64, "asymmetry": 0.5}, "C11": {"Vzz_1e21_V_per_m2": 3.02, "asymmetry": 0.18}, "C12": {"Vzz_1e21_V_per_m2": 2.74, "asymmetry": 0.13}, "C13": {"Vzz_1e21_V_per_m2": 2.88, "asymmetry": 0.15}, "C14": {"Vzz_1e21_V_per_m2": 3.03, "asymmetry": 0.09}, "C15": {"Vzz_1e21_V_per_m2": 2.9, "asymmetry": 0.18}, "C16": {"Vzz_1e21_V_per_m2": 3.91, "asymmetry": 0.2}, "H1": {"Vzz_1e21_V_per_m2": 2.78, "asymmetry": 0.05, "isotope": "2H", "quadrupole_coupling_size_MHz": 0.192, "highest_NQR_line_MHz": 0.146}, "H2": {"Vzz_1e21_V_per_m2": 2.79, "asymmetry": 0.03, "isotope": "2H", "quadrupole_coupling_size_MHz": 0.193, "highest_NQR_line_MHz": 0.146}, "H3": {"Vzz_1e21_V_per_m2": 2.81, "asymmetry": 0.03, "isotope": "2H", "quadrupole_coupling_size_MHz": 0.194, "highest_NQR_line_MHz": 0.147}, "H4": {"Vzz_1e21_V_per_m2": 2.86, "asymmetry": 0.06, "isotope": "2H", "quadrupole_coupling_size_MHz": 0.198, "highest_NQR_line_MHz": 0.151}, "H5": {"Vzz_1e21_V_per_m2": 2.87, "asymmetry": 0.06, "isotope": "2H", "quadrupole_coupling_size_MHz": 0.198, "highest_NQR_line_MHz": 0.152}, "H6": {"Vzz_1e21_V_per_m2": 2.9, "asymmetry": 0.06, "isotope": "2H", "quadrupole_coupling_size_MHz": 0.2, "highest_NQR_line_MHz": 0.153}, "H7": {"Vzz_1e21_V_per_m2": 2.71, "asymmetry": 0.03, "isotope": "2H", "quadrupole_coupling_size_MHz": 0.187, "highest_NQR_line_MHz": 0.142}, "H8": {"Vzz_1e21_V_per_m2": 2.88, "asymmetry": 0.07, "isotope": "2H", "quadrupole_coupling_size_MHz": 0.199, "highest_NQR_line_MHz": 0.153}, "H9": {"Vzz_1e21_V_per_m2": 2.92, "asymmetry": 0.06, "isotope": "2H", "quadrupole_coupling_size_MHz": 0.202, "highest_NQR_line_MHz": 0.154}, "H10": {"Vzz_1e21_V_per_m2": 2.87, "asymmetry": 0.06, "isotope": "2H", "quadrupole_coupling_size_MHz": 0.198, "highest_NQR_line_MHz": 0.151}, "H11": {"Vzz_1e21_V_per_m2": 2.85, "asymmetry": 0.06, "isotope": "2H", "quadrupole_coupling_size_MHz": 0.197, "highest_NQR_line_MHz": 0.151}, "H12": {"Vzz_1e21_V_per_m2": 2.67, "asymmetry": 0.05, "isotope": "2H", "quadrupole_coupling_size_MHz": 0.184, "highest_NQR_line_MHz": 0.141}, "O1": {"Vzz_1e21_V_per_m2": -22.7, "asymmetry": 0.6, "isotope": "17O", "quadrupole_coupling_size_MHz": 14.0, "highest_NQR_line_MHz": 3.96}, "O2": {"Vzz_1e21_V_per_m2": -21.8, "asymmetry": 0.72, "isotope": "17O", "quadrupole_coupling_size_MHz": 13.5, "highest_NQR_line_MHz": 3.75}, "N": {"Vzz_1e21_V_per_m2": -2.28, "asymmetry": 0.13, "Vzz_axis": "at 60° to its shortest bond (to O)", "isotope": "14N", "quadrupole_coupling_size_MHz": 1.13, "highest_NQR_line_MHz": 0.882}, "F1": {"Vzz_1e21_V_per_m2": 27.2, "asymmetry": 0.03}, "F2": {"Vzz_1e21_V_per_m2": 27.3, "asymmetry": 0.05}, "F3": {"Vzz_1e21_V_per_m2": 27.3, "asymmetry": 0.05}}}, "ground_state": {"method": "r²SCAN+rVV10", "program": "dft", "energy_above_hull_meV_per_atom": 362, "magnetic_order": "none"}, "notes_on_the_results": {"notes": ["By Löwdin's projections, N's p orbital along the axis of Vzz holds 1.13 electrons, and the two across it 1.06 each on average. These counts move charge from anions to cations, so they compare only between sites with like neighbours, and to about 0.03 electron. In our tests an imbalance of under 0.2 electron followed the gradient poorly.", "Where the asymmetry is near 1, Vzz's sign and axis say little.", "The remaining notes are on the crystal's structure and ground state.", "Its volume ends 7% smaller than in the measured structure from which it began. The calculation leaves out thermal and zero-point expansion.", "In our tests on crystals of molecules, so narrow a gap in r²SCAN+rVV10 was typically 25 to 40% narrower than HSE06's, which may itself be too narrow."]}, "run_times": {"this_property": ["r²SCAN+rVV10 single point with electric field gradients (68 atoms, 60 k-points): 31 s on 16 vCPUs (Intel Xeon).", "r²SCAN+rVV10 single point (68 atoms, 60 k-points): 55 s on 16 vCPUs (Intel Xeon).", "Together these used 23 vCPU-minutes."]}}